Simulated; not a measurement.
{"formula": "SrAsP2", "space_group": "C2/m", "property": "orbital make-up of the electronic states", "method": {"name": "r²SCAN, with Löwdin's projections of the states", "program": "our DFT code", "known_error": "In our tests on 61 crystals, our DFT code and VASP agreed within 0.05 eV on a centre and 1 point on a share nine times in ten, but another choice of orbitals often changes a share by 10 to 60% of itself, and typically moves a centre by 0.1 eV, or by 0.3 for an early metal's d and 0.7 for a metal's p."}, "notes": ["Our DFT code projects the states on free atoms' orbitals, made orthogonal by Löwdin's method, and our own script averages over energy, so counts and shares are approximate.", "A shell's centre is the mean energy of the middle 80% of its filled states, over all its element's atoms, and its marks are the means around their 10% and 90% points. Its count includes its share of the bonds, so a formally empty shell has one too.", "Energies are from the Fermi level, and states are counted down to −17 eV. A shell may have gaps between its marks, so its centre is a mean and needn't be a level. Weight in a distant band can pull a mark far out, and the centre too.", "Densities of states are of both spins, and are converged to about 5%, except beside narrow peaks and in dips. Those at the Fermi level are averaged over about 0.1 eV, so beside a steep edge they take in its tail.", "The rest of the states lies in shells that aren't named, such as most elements' outer s, or in no orbital, as between the atoms. Most metals' empty p shells aren't projected on, so their neighbours' counts and shares take in part of that weight.", "The empty d shell of Sr is projected on for the shares, and not for the counts.", "The d shell of Sr is wide enough to take in part of the neighbours' states, so its weight at the Fermi level can be too high."], "caution": "The crystal's structure or ground state is in some doubt; see the notes after the results.", "structure": {"cell": {"a": 9.352, "b": 7.482, "c": 5.803, "beta": 113.03}, "sites": [["Sr", "4i", 0.1572, 0, 0.3424], ["As", "4i", 0.4945, 0, 0.2107], ["P", "8j", 0.1474, 0.2391, 0.8196]], "relaxed_in": "r²SCAN", "starting_structure": "a calculated one from the Open Quantum Materials Database"}, "values": {"filled_shells": {"As 4s": {"electrons_per_atom": 1.7, "centre_eV": -11.83, "lower_mark_eV": -14.7, "upper_mark_eV": -5.3}, "As 4p": {"electrons_per_atom": 3.3, "centre_eV": -4.62, "lower_mark_eV": null, "upper_mark_eV": -2.0}, "P 3p": {"electrons_per_atom": 3.9, "centre_eV": -3.62, "lower_mark_eV": -8.1, "upper_mark_eV": -1.2}}, "states_at_the_fermi_level_per_eV_per_atom": 0.025, "mean_states_per_eV_per_atom_in_ranges_from_the_fermi_level": {"−1.5 to 0 eV": 0.3, "−0.3 to 0 eV": 0.051, "0 to 0.3 eV": 0.026, "0 to 1.5 eV": 0.31}, "shares_at_the_fermi_level_percent": {"P 3p": 77, "As 4p": 9, "Sr 4d": 5, "As 4s": 2, "the rest": 7}, "states_at_the_fermi_level_per_eV_per_atom_of_its_element": {"Sr 4d": 0.005, "As 4s": 0.002, "As 4p": 0.009, "P 3p": 0.039}}, "ground_state": {"method": "r²SCAN", "program": "our DFT code", "energy_above_hull_meV_per_atom": 35, "magnetic_order": "none"}, "notes_on_the_results": {"notes": ["Part of As 4p lies far down, among the s bands, which pull its lower mark down to −10.4 eV, so that isn't given as a value.", "Within 1.5 eV of the Fermi level the density of states, per eV and atom and averaged over about 0.1 eV, is highest (0.83) at −1.40 eV. It stays above half of that from −1.53 to −0.98 eV, which reaches beyond those 1.5 eV. Within 1.5 eV of the Fermi level it is lowest (0.014) at +0.05 eV.", "The remaining notes are on the crystal's structure and ground state.", "The ground state's bands, in r²SCAN, touch or overlap only slightly, and that functional can close a real gap."]}, "run_times": {"this_property": ["Our DFT code, r²SCAN single point with density of states, 2 runs (8 atoms, 7×7×7 k-mesh, 12×12×12 k-mesh for the density of states): 18 to 28 s each on 16 vCPUs (AMD EPYC).", "Of these, the runs added for the analysis of the shells (methods run: r²SCAN) used 7.5 vCPU-minutes.", "Of these, the runs added for the analysis of the Fermi level (methods run: r²SCAN) used 4.8 vCPU-minutes.", "A calculation may also rest on runs that weren't added for it."]}}